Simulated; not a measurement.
{"formula": "Ca2Pt3CuAl4", "space_group": "P-4m2", "property": "orbital make-up of the electronic states", "method": {"name": "r²SCAN, with Löwdin's projections of the states", "program": "our DFT code", "known_error": "In our tests on 61 crystals, our DFT code and VASP agreed within 0.05 eV on a centre and 1 point on a share nine times in ten, but another choice of orbitals often changes a share by 10 to 60% of itself, and typically moves a centre by 0.1 eV, or by 0.3 for an early metal's d and 0.7 for a metal's p."}, "notes": ["Our DFT code projects the states on free atoms' orbitals, made orthogonal by Löwdin's method, and our own script averages over energy, so counts and shares are approximate.", "A shell's centre is the mean energy of the middle 80% of its filled states, over all its element's atoms, and its marks are the means around their 10% and 90% points. Its count includes its share of the bonds, so a formally empty shell has one too.", "Energies are from the Fermi level, and states are counted down to −12 eV, or −17 for Al 3p. A shell may have gaps between its marks, so its centre is a mean and needn't be a level. Weight in a distant band can pull a mark far out, and the centre too.", "Densities of states are of both spins, and are converged to about 5%, except beside narrow peaks and in dips. Those at the Fermi level are averaged over about 0.1 eV, so beside a steep edge they take in its tail.", "The rest of the states lies in shells that aren't named, such as most elements' outer s, or in no orbital, as between the atoms. Most metals' empty p shells aren't projected on, so their neighbours' counts and shares take in part of that weight.", "The empty d shell of Ca is projected on for the shares, and not for the counts.", "The d shell of Ca is wide enough to take in part of the neighbours' states, so its weight at the Fermi level can be too high.", "These states are calculated without spin–orbit coupling, which would split Pt 5d."], "structure": {"cell": {"a": 4.26, "c": 10.201}, "sites": [["Ca", "2g", 0, 0.5, 0.2438], ["Pt", "1a", 0, 0, 0], ["Pt", "2g", 0, 0.5, 0.6342], ["Cu", "1b", 0.5, 0.5, 0], ["Al", "1c", 0.5, 0.5, 0.5], ["Al", "1d", 0, 0, 0.5], ["Al", "2g", 0, 0.5, 0.8777]], "relaxed_in": "r²SCAN", "starting_structure": "a calculated one from the Alexandria database"}, "values": {"filled_shells": {"Pt 5d": {"electrons_per_atom": 9.2, "centre_eV": -3.95, "lower_mark_eV": -5.2, "upper_mark_eV": -2.6}, "Cu 3d": {"electrons_per_atom": 9.8, "centre_eV": -3.44, "lower_mark_eV": -4.4, "upper_mark_eV": -2.8}, "Al 3p": {"electrons_per_atom": 2.4, "centre_eV": -3.36, "lower_mark_eV": -6.7, "upper_mark_eV": -0.4}}, "states_at_the_fermi_level_per_eV_per_atom": 0.45, "mean_states_per_eV_per_atom_in_ranges_from_the_fermi_level": {"−1.5 to 0 eV": 0.38, "−0.3 to 0 eV": 0.42, "0 to 0.3 eV": 0.51, "0 to 1.5 eV": 0.43}, "shares_at_the_fermi_level_percent": {"Al 3p": 45, "Ca 3d": 18, "Pt 5d": 16, "Cu 3d": 2, "the rest": 18}, "states_at_the_fermi_level_per_eV_per_atom_of_its_element": {"Ca 3d": 0.42, "Pt 5d": 0.24, "Cu 3d": 0.1, "Al 3p": 0.51}}, "ground_state": {"method": "r²SCAN", "program": "our DFT code", "energy_above_hull_meV_per_atom": 16, "magnetic_order": "none"}, "notes_on_the_results": {"notes": ["Within 1.5 eV of the Fermi level the density of states, per eV and atom and averaged over about 0.1 eV, is highest (0.54) at +0.25 eV. Within 1.5 eV of the Fermi level it is lowest (0.29) at the lower end of that range."]}, "run_times": {"this_property": ["Our DFT code, r²SCAN single point with density of states, 2 runs (10 atoms, 256 k-points, 1,792-point k-mesh for the density of states): 24 to 29 s each on 16 vCPUs (AMD EPYC).", "Of these, the runs added for the analysis of the shells (methods run: r²SCAN) used 6.4 vCPU-minutes.", "Of these, the runs added for the analysis of the Fermi level (methods run: r²SCAN) used 7.7 vCPU-minutes.", "A calculation may also rest on runs that weren't added for it."]}}